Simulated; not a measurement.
{"formula": "YH2", "space_group": "Fm-3m", "property": "relaxed structure and formation energy", "method": {"name": "r²SCAN", "program": "dft", "known_error": "On compounds other than oxides and halides in our tests, it missed measured formation enthalpies by 0.06 eV per atom and volumes by 1.6% on average. Its competing phases and elements may have used any of our builds. Put on one zero, their energies agreed within 0.13 meV per atom in nine of ten, but about one magnetic run in fifty ended in another state."}, "notes": ["A learned potential took the relaxation's first steps, and DFT finished it. No distortion of lower symmetry was looked for, except any that an order of spins or orbitals brings, so the crystal may be unstable against one.", "The hull is built from a list of measured and predicted phases of these elements, in the same method. Most of those were relaxed by a learned potential and then loosely by DFT, which in a few left the potential's cell as it was.", "In our tests the cohesive energies of 22 transition metals missed by 0.4 eV per atom on average, and a compound carries its elements' errors in proportion.", "The states at the Fermi level are averaged over about 0.1 eV.", "The formation energy leaves out zero-point energy, which matters with so much hydrogen.", "The formation energy is relative to hcp Y (ferromagnetic in r²SCAN, unlike the real metal; the moments lower that metal by about 40 meV per Y atom) and H₂ molecules.", "Our list of phases has no other structure of this formula, so none was compared."], "caution": "Some of these results are doubtful; see the notes after them.", "values": {"formation_energy_eV_per_atom": -0.799, "energy_above_hull_meV_per_atom": 0, "cohesive_energy_eV_per_atom": 3.73, "band_gap_eV": 0.0, "states_at_fermi_level_per_eV_per_atom": 0.22, "unenhanced_sommerfeld_coefficient_mJ_per_K2_per_mol_of_atoms": 0.51, "density_g_per_cm3": 4.29, "volume_Å3_per_atom": 11.73, "magnetic_order": "none", "list_of_orders": [{"order": "parallel spins", "energy_meV_per_magnetic_atom": -3.3}, {"order": "no moments", "energy_meV_per_magnetic_atom": 0}], "dimensions_of_bonding": 3, "is_polar": false, "nearest_neighbours_Å": {"Y–H": 2.25}, "neighbours": {"Y": "8 H at 2.25 Å and 12 Y at 3.68 Å [YH₈ cube]", "H": "4 Y at 2.25 Å"}, "lowest_mixture_of_other_formulas": [{"formula": "Y10H21", "space_group": "P-1", "share_of_atoms": 0.984, "formation_energy_eV_per_atom": -0.784, "structure_is_from": "the Materials Project"}, {"formula": "Y", "share_of_atoms": 0.016}], "energy_above_that_mixture_meV_per_atom": -27}, "measured": ["Measured at an unlisted temperature: a = 5.199 Å (Wyckoff, Crystal Structures, volume 1, 1963; COD 9009050). The relaxed volume is 0.1% larger.", "The measured enthalpy of formation is −0.777 eV per atom, taken here to be of the form with space group Fm-3m (quoted by Kalha et al., arXiv:2305.16053, 2023).", "The measured binding energy of the core level of its Y atoms is 156.4 ± 0.2 eV, for the 3d5/2 line, counted from the Fermi level, by hard x-ray photoemission, on a film (Kalha et al., arXiv:2305.16053, 2023).", "A measured enthalpy of formation is usually for about 298 K, and from the elements in their standard states. It includes zero-point motion and the heat that the compound and its elements take up from 0 K, which a calculated formation energy leaves out.", "Measured: density 4.293 g/cm³ (X-ray).", "Measured: density 4.41 g/cm³.", "Measured: density 4.237 g/cm³.", "Measured: formation enthalpy -228 kJ/mol, or -0.788 eV/atom.", "Measured: formation enthalpy -219.6 kJ/mol (quoted from Khatamian and Manchester's Y-H assessment).", "Measured: formation enthalpy -0.781 eV/atom (from hydrogen-saturated metal and H2 gas, van't Hoff plot).", "Measured: volume 12.02 Å³/atom (diffraction).", "Measured: volume 11.71 Å³/atom (diffraction)."], "structure": {"cell": {"a": 5.201}, "sites": [["Y", "4a", 0, 0, 0], ["H", "8c", 0.25, 0.25, 0.25]], "relaxed_in": "r²SCAN", "before_relaxation": {"source": "a measured one from the Crystallography Open Database", "space_group": "Fm-3m", "cell": {"a": 5.199}, "sites": [["Y", "4a", 0, 0, 0], ["H", "8c", 0.25, 0.25, 0.25]]}}, "notes_on_the_results": {"notes": ["Through its 8 H, Y shares edges with 12 Y.", "The relaxed crystal is itself among the listed phases, one from the Materials Project, and the Materials Project or the COD lists a sample in its space group.", "This is the lowest state found from two collinear starts. The list's distances and energies, per Y, are from rougher runs with fewer k-points, on the structure relaxed from parallel spins. With the two compared states relaxed and with the full k-points, none of them keeps its moments."]}, "run_times": {"relaxation_and_ground_state": ["The learned potential PET-MAD, first guess at the structure, which DFT may not use (3 atoms): 15 s on 4 vCPUs (Intel Xeon).", "r²SCAN single point, 4 runs (3 atoms): from 3 s (1,024 k-points, light settings) to 8 s (6×6×6 k-mesh, spin-polarised) on 4 vCPUs, summing to 20 s.", "r²SCAN relaxation, 2 runs (3 atoms, 4 steps): 7 s (18×18×18 k-mesh) and 9 s (1,024 k-points) on 4 vCPUs (Intel Xeon).", "r²SCAN relaxation (3 atoms, 18×18×18 k-mesh, spin-polarised, 4 steps): 13 s on 16 vCPUs (Intel Xeon).", "r²SCAN single point with band energies (3 atoms, 11×11×11 k-mesh, bands at 199 k-points): 6 s on 4 vCPUs (Intel Xeon).", "Together these used 7.3 vCPU-minutes."]}}